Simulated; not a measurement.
{"formula": "Na3WO3N", "space_group": "Pmn2_1", "property": "relaxed structure and formation energy", "method": {"name": "r²SCAN", "program": "dft", "known_error": "On oxides and halides in our tests, it missed measured formation enthalpies by 0.07 eV per atom and volumes by 1% on average. Its competing phases and elements may have used any of our builds. Put on one zero, their energies agreed within 0.13 meV per atom in nine of ten, but about one magnetic run in fifty ended in another state."}, "notes": ["A learned potential took the relaxation's first steps, and DFT finished it. No distortion of lower symmetry was looked for, except any that an order of spins or orbitals brings, so the crystal may be unstable against one.", "The values with spin–orbit coupling rest on a further run, with no atom moved. All the others leave it out.", "The hull is built from a list of measured and predicted phases of these elements, in the same method. Most of those were relaxed by a learned potential and then loosely by DFT, which in a few left the potential's cell as it was.", "In our tests the cohesive energies of 22 transition metals missed by 0.4 eV per atom on average, and a compound carries its elements' errors in proportion.", "A label such as Na1 counts that element's sites, in the structure's order.", "The formation energy is relative to bcc Na, bcc W, O₂ molecules and N₂ molecules.", "Our list of phases has no other structure of this formula, so none was compared.", "The relaxed crystal is itself among the listed phases, one from the Materials Project.", "In a wide-gap oxide of Ti, V, Nb, Ta, Mo or W, the gap in r²SCAN is typically 0 to 15% below the measured edge of absorption, by our tests."], "values": {"formation_energy_eV_per_atom": -1.786, "energy_above_hull_meV_per_atom": 0, "cohesive_energy_eV_per_atom": 4.85, "band_gap_eV": 3.83, "gap_is_direct": false, "least_direct_gap_eV": 3.99, "density_g_per_cm3": 4.15, "volume_Å3_per_atom": 15.76, "magnetic_order": "none", "formation_energy_with_spin_orbit_eV_per_atom": -1.779, "band_gap_with_spin_orbit_eV": 3.8, "least_direct_gap_with_spin_orbit_eV": 3.97, "dimensions_of_bonding": 3, "is_polar": true, "nearest_neighbours_Å": {"W–N": 1.76, "W–O": 1.83, "Na–O": 2.29, "Na–N": 2.31}, "neighbours": {"Na1": "1 N at 2.34 Å and 3 O (1 at 2.34 and 2 at 2.36 Å) [NaNO₃ tetrahedron, angles 105 to 130°]", "Na2": "3 O (1 at 2.29, 1 at 2.30 and 1 at 2.32 Å) and 1 N at 2.31 Å [NaO₃N tetrahedron, angles 106 to 116°]", "W": "1 N at 1.76 Å and 3 O (1 at 1.83 and 2 at 1.84 Å) [WNO₃ tetrahedron]", "O1": "1 W at 1.83 Å and 3 Na (2 at 2.29 and 1 at 2.34 Å)", "O2": "1 W at 1.84 Å and 3 Na (1 at 2.30, 1 at 2.32 and 1 at 2.36 Å)", "N": "1 W at 1.76 Å and 3 Na (2 at 2.31 and 1 at 2.34 Å)"}, "shortest_distances_of_other_pairs_Å": {"Na–W": 3.44, "Na–Na": 3.44}, "lowest_mixture_of_other_formulas": [{"formula": "Na4WO5", "space_group": "P-1", "share_of_atoms": 0.75, "formation_energy_eV_per_atom": -2.176, "structure_is_from": "the Materials Project"}, {"formula": "Na3W2N5", "space_group": "I4_1", "share_of_atoms": 0.25, "formation_energy_eV_per_atom": -0.594, "structure_is_from": "the Materials Project"}], "energy_above_that_mixture_meV_per_atom": -6}, "measured": ["Measured: formation enthalpy -1360 kJ/mol, or -1.76 eV/atom (high-temperature calorimetry).", "Measured: formation enthalpy -1360 kJ/mol (high-temperature calorimetry)."], "structure": {"cell": {"a": 7.305, "b": 6.2, "c": 5.567}, "sites": [["Na", "2a", 0, 0.1698, 0], ["Na", "4b", 0.2447, 0.3285, 0.4974], ["W", "2a", 0, 0.8287, 0.4869], ["O", "2a", 0, 0.1112, 0.5844], ["O", "4b", 0.2074, 0.6876, 0.5863], ["N", "2a", 0, 0.8256, 0.1716]], "relaxed_in": "r²SCAN", "before_relaxation": {"source": "a calculated one from the Open Quantum Materials Database", "space_group": "Pmn2_1", "cell": {"a": 7.228, "b": 6.209, "c": 5.526}, "sites": [["Na", "2a", 0, 0.1675, 0], ["Na", "4b", 0.2432, 0.3296, 0.4974], ["W", "2a", 0, 0.8273, 0.4882], ["O", "2a", 0, 0.112, 0.5859], ["O", "4b", 0.212, 0.6849, 0.5865], ["N", "2a", 0, 0.8244, 0.1673]]}}, "notes_on_the_results": {"notes": ["Through its 3 O and 1 N, each Na shares corners with 8 Na (Na–O/N–Na 95 to 108°) and 4 W. Through its 3 O and 1 N, W shares corners with 12 Na.", "No moments survive from a start with parallel spins.", "The band gap is indirect, from a point near k = (0, 0.5, 0.3) to Γ. The least direct gap lies at Γ. Here k is in the reciprocal axes of the conventional cell."]}, "run_times": {"relaxation_and_ground_state": ["The learned potential PET-MAD, first guess at the structure, which DFT may not use (16 atoms): 13 s on 4 vCPUs (AMD EPYC).", "r²SCAN single point, 3 runs (16 atoms): from 12 s (24 k-points) to 30 s (160 k-points) on 4 vCPUs (Intel Xeon), summing to 59 s.", "r²SCAN relaxation (16 atoms, 36 k-points, 6 steps): 24 s on 4 vCPUs (Intel Xeon).", "r²SCAN single point with band energies (16 atoms, 36 k-points, bands at 73 k-points): 13 s on 16 vCPUs (Intel Xeon).", "r²SCAN single point with band energies, 2 runs (16 atoms, 36 k-points): 15 s (bands at 14 k-points) and 18 s (bands at 10 k-points) on 4 vCPUs (Intel Xeon).", "r²SCAN+SOC single point with band energies (16 atoms, 24 k-points, bands at 14 k-points): 21 s on 16 vCPUs (Intel Xeon).", "Together these used 18 vCPU-minutes."]}}